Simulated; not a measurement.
{"formula": "Na2RuH6", "space_group": "Cmcm", "property": "effective masses", "method": {"name": "r²SCAN without spin–orbit coupling or phonons, as the bare bands' conductivity masses, averaged over each edge's carriers at 300 K", "program": "The DFT code and BoltzTraP2 26.3.1", "known_error": "We have no test on the edges of a gap that may lie between d levels, whose masses depend strongly on the functional."}, "notes": ["A carrier's mass is the harmonic mean over directions.", "The distance to the next band is the least at one k-point, among the states within 0.1 eV of the edge.", "Coordinates of k are in the reciprocal axes of the conventional cell."], "caution": "Some of these results are doubtful; see the notes after them.", "structure": {"cell": {"a": 5.296, "b": 9.761, "c": 6.037}, "sites": [["Na", "8f", 0, 0.1555, 0.0029], ["Ru", "4c", 0, 0.4498, 0.25], ["H", "8f", 0, 0.4116, 0.5502], ["H", "8g", 0.1898, 0.3123, 0.25], ["H", "8g", 0.2081, 0.0083, 0.25]], "relaxed_in": "r²SCAN", "starting_structure": "a calculated one from the Alexandria database"}, "values": {"electron_mass_mₑ": 0.67, "electron_masses_by_direction_mₑ": {"along c": 0.32, "along a": 0.81, "along b": 10}, "electron_density_of_states_mass_mₑ": 1.3, "effective_density_of_conduction_states_at_300_K_per_cm3": 3.8e+19, "conduction_bottom_at": "zone-boundary point k = (0, 1, 0)", "distance_to_the_next_conduction_band_eV": 1.39, "hole_mass_mₑ": 1.7, "hole_masses_by_direction_mₑ": {"along b": 0.79, "along c": 3.3, "along a": 4.2}, "hole_density_of_states_mass_mₑ": 3.4, "effective_density_of_valence_states_at_300_K_per_cm3": 1.5e+20, "valence_top_at": "near k = (0.21, 0, 0)", "distance_to_the_next_valence_band_eV": 0.85}, "ground_state": {"method": "r²SCAN", "program": "dft", "energy_above_hull_meV_per_atom": 67, "magnetic_order": "none"}, "notes_on_the_results": {"notes": ["The gap of these bands, 0.85 eV, is well under HSE06's with spin–orbit coupling, 1.68, but HSE06 can overstate the gaps of such compounds, so either may be the nearer.", "The remaining notes are on the crystal's structure and ground state.", "At its size, the gap in r²SCAN is typically 20 to 40% too narrow, by our tests, and can be under half the real one."]}, "run_times": {"this_property": ["r²SCAN single point with band energies, 5 runs (18 atoms, 144 k-points): from 5 s (bands at 280 k-points) to 14 s (bands at 76 k-points) on 16 vCPUs, summing to 42 s.", "r²SCAN single point with band energies, 2 runs (18 atoms, 144 k-points): 7 s (bands at 1 k-point) and 8 s (bands at 33 k-points) on 4 vCPUs (Intel Xeon).", "BoltzTraP2, band interpolation and Boltzmann transport (18 atoms, 3 bands, 602 irreducible k-points): 29 s on 4 vCPUs (AMD EPYC).", "Together these used 14 vCPU-minutes."]}}